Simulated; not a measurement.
{"formula": "Pt8In2As", "space_group": "P4/mmm", "property": "core-level shift in X-ray photoemission", "of": {"line": "In 3d", "reference": "indium, in space group 139"}, "method": {"name": "r²SCAN without spin–orbit coupling, with a core electron lifted to the Fermi level on one atom in a supercell of 44 atoms, and the valence electrons relaxed (ΔSCF). Our own script subtracts the reference crystal's result", "program": "VASP 6.6.1", "known_error": "In our tests on 43 lines of metals it missed the measured shifts by 0.3 eV on average, and Pd's and Pt's in intermetallics were about 0.6 too high."}, "notes": ["A positive shift is a higher binding energy than the reference's. The initial-state part is from the level's depth in the ground state, and the screening part is positive where the hole is screened less well than in the reference. Satellites, vibrations and surfaces are left out.", "The level's depth is from the crystal's own cell, and the screening part from two runs of the supercell with the same settings, with the hole and without. There the hole's atom is a species of its own, and the others may have softer PAW files.", "The reference was calculated at its measured structure."], "structure": {"cell": {"a": 4.008, "c": 11.182}, "sites": [["Pt", "2e", 0, 0.5, 0.5], ["Pt", "2g", 0, 0, 0.3206], ["Pt", "4i", 0, 0.5, 0.1373], ["In", "2h", 0.5, 0.5, 0.3194], ["As", "1a", 0, 0, 0]], "relaxed_in": "r²SCAN", "starting_structure": "a calculated one from the Materials Project"}, "values": {"binding_energy_from_the_fermi_level_eV": 443.7, "binding_energy_shift_eV": -0.2, "initial_state_part_eV": -0.53, "screening_part_eV": 0.33, "counted_from": "the Fermi level", "reference_counted_from": "the Fermi level"}, "ground_state": {"method": "r²SCAN", "program": "our DFT code", "energy_above_hull_meV_per_atom": 0, "magnetic_order": "none"}, "run_times": {"this_property": ["VASP, r²SCAN ground state with its core levels, 2 runs: 42 s (1 atom, 20×20×20 k-mesh) and 3.2 min (11 atoms, 486 k-points) on 16 vCPUs (AMD EPYC).", "VASP, r²SCAN ΔSCF core-level binding energy from a ground state and a core-hole run, 2 runs: 4.8 min (27 atoms, 75 k-points) and 7.2 min (44 atoms, 36 k-points) on 16 vCPUs (AMD EPYC).", "Together these used 4.3 vCPU-hours.", "Its runs, timed or not, include those on its reference."]}}